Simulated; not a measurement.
{"material": "amorphous SiO₂/largely crystalline HfO₂ with an oxide layer of 75% V and 25% Be", "family": "dipole layers between amorphous silica and largely crystalline hafnia", "design": {"dopant": "Be", "codopant": "V", "share": 75}, "added_cations_1e14_per_cm2": {"Be": 1.81, "V": 5.44}, "method": "Learned potentials made this structure. NEP89 quenched the two films, and PET-MAD relaxed them, and then, with every mass set to 25 u, melted the middle of the stack at 5000 K, held it at 3200 K for 4.5 ps, cooled it to 1400 K in 9 ps and then to 100 K, and relaxed it. r²SCAN at 500 eV (PAW, Γ point, dipole correction) then relaxed it for up to 12 steps, towards 0.12 eV/Å. Atoms tagged 0 stayed where the potentials put them, and those tagged 2 moved as one body. The undoped stacks' and crystalline oxides' values were calculated beforehand in the DFT code, with the same PAW files. A threshold shift is the vacuum step of a blank, which is the same stack with a layer of HfO₂, less this stack's.", "check_against_measurements": "This method missed its check: for six elements, differences between mean shifts were 0.32 V off, where 0.25 was allowed and predicting no change gives 0.44. That supports a large change's direction, and not its size. The other quantities are unchecked. No measured shift was compared for Be. No measured shift was compared for V.", "limits": "There is no silicon channel, gate metal or fixed charge, and the layer was put at the interface by hand. The potentials have no explicit long-range electrostatics. PET-MAD's energies favour large dipoles more than r²SCAN's do, so it probably exaggerates differences between layers. The slab's free faces can set its gap. The melt's height is fixed by an assumed volume for each oxide, which the added thickness mostly repeats.", "note": "This is one small glass. Its step scatters from glass to glass by 0.6 to 1.2 V, depending on the layer, so only the mean of many is a prediction. A state's shares are as the DFT code divides it among the atoms, and another division would give other shares.", "zero_of_the_shifts": "The blank only adds HfO₂ to HfO₂, which should shift nothing, yet its vacuum step lies 0.26 ± 0.05 V from that of the stack with no layer, for an unknown cause. So the zero of these shifts is unsure by about that much, and those from the blank were mostly more negative than the measured ones.", "threshold_shift_of_all_cells_V": {"mean": 0.0, "standard_error": 0.072, "cells": 127, "mean_from_the_stack_with_no_layer": 0.265}, "r2SCAN": {"vacuum_step_hafnia_less_silica_eV": -0.306, "slab_gap_eV": 1.647, "highest_filled_state_shares": {"O": 0.96, "Si": 0.0, "Hf": 0.04, "V": 0.0, "Be": 0.0}, "lowest_empty_state_shares": {"O": 0.27, "Si": 0.01, "Hf": 0.02, "V": 0.7, "Be": 0.0}, "threshold_shift_V": -1.396, "largest_force_left_eV_per_angstrom": 0.109, "dopants": {"Be": {"effective_coordination_number": 3.23, "oxygen_bond_angstrom": 1.577, "share_of_its_oxygens_on_Si": 0.29, "share_of_its_oxygens_on_Hf": 0.43}, "V": {"effective_coordination_number": 3.87, "oxygen_bond_angstrom": 1.707, "share_of_its_oxygens_on_Si": 0.09, "share_of_its_oxygens_on_Hf": 0.78}}, "Si_O_Si_bridges": 46, "oxygens_on_one_Si": 4, "O_O_bonds": 0}, "structure_from_the_learned_potentials": {"cell_angstrom": [10.5, 10.5, 29.0], "elements": "O O O O O Si Si Si Si O Si Si O O O O O O O O Si Si O O Si Si O O O O Si O O Si Si O O Si O O Si Si Si Si O Si O O O O O O Si Si O O O Si O O O O O Si O O O O O Si O O Hf O Hf Hf Hf Hf O O O O O O O O O O O Hf O O O O O O O O O O O O O O Hf Hf Hf O O O O O Hf Hf Hf O O O O O Hf Hf Hf Hf Hf Hf O Hf O Hf Hf O O O O O Hf Hf O O Hf O O O O O O V O O O O Be V O O O O V O O O O V V V O O Be", "tags": "0110100111100100111001010110001111000011111110111000011100000000001110012211112111212112212221211212122112122121212112121221222211221111212221121111111111111111111111111", "positions_angstrom": [[1.5, 6.109, 8.404], [8.718, 1.079, 11.81], [0.458, 10.069, 11.453], [9.453, 1.032, 5.077], [10.422, 7.606, 11.998], [4.208, 8.184, 6.082], [9.647, 2.476, 5.872], [9.475, 6.536, 11.252], [1.013, 8.548, 11.229], [3.896, 9.35, 10.331], [7.196, 4.1, 9.335], [3.072, 6.487, 8.27], [7.533, 4.379, 7.773], [10.222, 5.154, 11.528], [8.498, 3.562, 5.458], [2.8, 2.696, 7.396], [4.002, 2.862, 11.051], [2.255, 1.469, 9.734], [5.292, 7.389, 11.539], [9.347, 2.106, 7.435], [7.524, 4.675, 6.186], [8.248, 2.607, 11.671], [7.769, 8.031, 7.515], [1.298, 3.003, 11.646], [6.704, 9.218, 7.545], [0.248, 7.082, 8.731], [7.923, 6.861, 11.869], [3.265, 4.152, 5.311], [8.193, 6.123, 5.802], [9.105, 8.671, 5.275], [2.567, 2.08, 11.21], [4.336, 2.884, 13.656], [9.476, 0.631, 9.492], [5.531, 2.35, 10.823], [9.963, 10.041, 5.588], [0.976, 9.902, 5.069], [5.645, 8.907, 6.36], [2.952, 1.328, 8.26], [5.65, 0.728, 10.772], [2.88, 1.008, 12.432], [6.379, 6.148, 11.587], [3.844, 7.835, 10.888], [9.423, 10.432, 10.931], [0.194, 3.915, 12.41], [9.498, 6.561, 9.638], [2.338, 2.895, 5.839], [8.526, 9.125, 10.85], [3.62, 6.694, 9.773], [6.66, 5.424, 10.155], [3.351, 7.867, 7.435], [0.69, 3.065, 5.707], [9.98, 10.101, 7.21], [4.397, 5.188, 5.95], [5.025, 10.255, 9.649], [6.002, 9.167, 8.995], [6.029, 5.21, 12.817], [5.934, 4.643, 5.746], [2.359, 10.478, 5.684], [3.961, 5.355, 7.518], [3.424, 9.337, 5.262], [2.252, 0.192, 7.316], [2.692, 1.472, 5.089], [4.458, 0.77, 8.524], [8.807, 7.499, 6.408], [10.143, 7.243, 7.272], [4.354, 6.725, 5.335], [0.908, 8.293, 9.607], [8.405, 3.398, 10.222], [5.988, 3.019, 9.415], [9.003, 0.622, 7.992], [7.481, 0.161, 7.562], [2.467, 8.021, 11.776], [3.904, 4.959, 23.503], [5.054, 3.208, 23.927], [5.535, 6.726, 18.312], [7.894, 1.702, 19.829], [2.518, 3.144, 16.959], [0.385, 5.003, 19.654], [10.304, 3.218, 23.931], [1.31, 10.114, 20.274], [9.165, 3.552, 19.433], [5.15, 0.414, 14.248], [2.612, 3.216, 23.878], [2.617, 8.826, 15.036], [5.375, 4.959, 22.114], [4.273, 2.602, 17.917], [9.214, 5.462, 15.22], [5.374, 8.461, 22.111], [10.301, 10.217, 23.926], [2.41, 10.16, 16.575], [7.859, 10.215, 23.877], [7.901, 8.465, 21.92], [5.375, 1.462, 22.108], [0.207, 10.214, 16.438], [2.61, 10.212, 23.874], [1.416, 6.733, 20.147], [3.746, 6.977, 19.094], [2.654, 1.468, 21.919], [6.158, 8.503, 17.846], [2.652, 8.466, 21.914], [4.131, 9.824, 19.686], [5.052, 10.211, 23.924], [5.049, 6.709, 23.926], [0.118, 6.128, 17.883], [0.844, 1.357, 19.541], [1.24, 10.218, 22.401], [6.673, 9.602, 14.932], [7.903, 4.964, 21.922], [10.3, 6.714, 23.927], [6.38, 6.532, 20.111], [7.858, 6.718, 23.877], [5.27, 8.218, 14.733], [6.493, 3.212, 22.402], [5.575, 10.244, 18.487], [1.243, 3.218, 22.403], [2.116, 4.611, 18.298], [1.485, 6.247, 15.713], [7.904, 1.467, 21.921], [6.829, 0.039, 20.113], [7.862, 3.215, 23.878], [2.125, 6.558, 17.697], [3.902, 8.46, 23.5], [9.152, 8.464, 23.505], [7.671, 4.98, 19.783], [6.489, 6.711, 22.402], [9.156, 4.964, 23.506], [2.608, 6.716, 23.87], [3.908, 1.461, 23.502], [3.959, 6.856, 16.629], [5.021, 4.629, 14.493], [6.491, 10.213, 22.401], [0.124, 8.466, 22.115], [7.458, 9.336, 13.271], [6.698, 3.215, 20.321], [6.008, 3.188, 15.845], [1.142, 3.158, 20.282], [9.156, 1.467, 23.506], [2.676, 8.562, 19.889], [0.126, 1.47, 22.115], [2.653, 4.961, 21.917], [1.238, 6.715, 22.398], [7.928, 7.918, 15.508], [9.248, 6.22, 19.9], [0.124, 4.965, 22.113], [9.256, 3.258, 12.773], [6.355, 5.783, 15.63], [3.743, 6.207, 13.975], [7.89, 6.355, 15.999], [6.739, 1.657, 18.072], [1.864, 1.324, 17.891], [6.128, 4.646, 18.185], [9.351, 8.571, 18.123], [9.368, 6.968, 18.47], [3.78, 1.352, 13.938], [4.32, 10.356, 16.914], [7.924, 10.375, 16.419], [2.702, 1.441, 15.331], [0.593, 3.629, 16.266], [3.775, 7.528, 15.026], [0.899, 4.469, 13.757], [3.52, 4.254, 15.779], [1.992, 8.63, 17.91], [6.646, 2.714, 11.968], [0.408, 5.01, 15.332], [5.825, 3.057, 17.497], [9.342, 10.049, 17.369], [7.971, 6.31, 17.739], [9.525, 0.815, 18.762], [7.873, 8.573, 12.064]]}, "structure_after_r2SCAN": {"cell_angstrom": [10.5, 10.5, 29.0], "elements": "O O O O O Si Si Si Si O Si Si O O O O O O O O Si Si O O Si Si O O O O Si O O Si Si O O Si O O Si Si Si Si O Si O O O O O O Si Si O O O Si O O O O O Si O O O O O Si O O Hf O Hf Hf Hf Hf O O O O O O O O O O O Hf O O O O O O O O O O O O O O Hf Hf Hf O O O O O Hf Hf Hf O O O O O Hf Hf Hf Hf Hf Hf O Hf O Hf Hf O O O O O Hf Hf O O Hf O O O O O O V O O O O Be V O O O O V O O O O V V V O O Be", "tags": "0110100111100100111001010110001111000011111110111000011100000000001110012211112111212112212221211212122112122121212112121221222211221111212221121111111111111111111111111", "positions_angstrom": [[1.5, 6.109, 8.404], [8.68, 1.062, 11.809], [0.407, 10.038, 11.464], [9.453, 1.032, 5.077], [10.392, 7.575, 11.995], [4.208, 8.184, 6.082], [9.647, 2.476, 5.872], [9.436, 6.516, 11.244], [0.981, 8.527, 11.239], [3.892, 9.338, 10.334], [7.174, 4.085, 9.335], [3.072, 6.487, 8.27], [7.533, 4.379, 7.773], [10.185, 5.128, 11.484], [8.498, 3.562, 5.458], [2.8, 2.696, 7.396], [3.984, 2.84, 11.069], [2.25, 1.464, 9.732], [5.27, 7.371, 11.546], [9.347, 2.106, 7.435], [7.524, 4.675, 6.186], [8.225, 2.593, 11.668], [7.769, 8.031, 7.515], [1.283, 3.007, 11.644], [6.704, 9.218, 7.545], [0.236, 7.068, 8.736], [7.89, 6.819, 11.884], [3.265, 4.152, 5.311], [8.193, 6.123, 5.802], [9.105, 8.671, 5.275], [2.544, 2.066, 11.22], [4.261, 2.827, 13.699], [9.45, 0.599, 9.498], [5.512, 2.339, 10.832], [9.963, 10.041, 5.588], [0.976, 9.902, 5.069], [5.645, 8.907, 6.36], [2.952, 1.328, 8.26], [5.642, 0.719, 10.77], [2.812, 0.983, 12.434], [6.335, 6.109, 11.613], [3.826, 7.826, 10.898], [9.378, 10.404, 10.941], [0.169, 3.913, 12.396], [9.472, 6.56, 9.628], [2.338, 2.895, 5.839], [8.471, 9.103, 10.876], [3.613, 6.693, 9.773], [6.638, 5.399, 10.171], [3.351, 7.867, 7.435], [0.69, 3.065, 5.707], [9.98, 10.101, 7.21], [4.397, 5.188, 5.95], [5.015, 10.247, 9.65], [5.994, 9.166, 8.988], [5.937, 5.181, 12.837], [5.934, 4.643, 5.746], [2.359, 10.478, 5.684], [3.961, 5.355, 7.518], [3.424, 9.337, 5.262], [2.252, 0.192, 7.316], [2.692, 1.472, 5.089], [4.458, 0.77, 8.524], [8.807, 7.499, 6.408], [10.143, 7.243, 7.272], [4.354, 6.725, 5.335], [0.884, 8.28, 9.615], [8.38, 3.37, 10.211], [5.963, 3.008, 9.417], [9.003, 0.622, 7.992], [7.481, 0.161, 7.562], [2.443, 8.014, 11.773], [3.727, 4.904, 23.606], [4.877, 3.153, 24.03], [5.388, 6.674, 18.429], [7.746, 1.654, 19.945], [2.379, 3.117, 17.02], [0.243, 4.964, 19.742], [10.127, 3.162, 24.034], [1.172, 10.066, 20.364], [9.002, 3.5, 19.515], [5.043, 0.348, 14.295], [2.435, 3.16, 23.981], [2.522, 8.783, 15.122], [5.198, 4.904, 22.216], [4.132, 2.609, 17.969], [9.113, 5.434, 15.247], [5.197, 8.406, 22.214], [10.124, 10.161, 24.029], [2.264, 10.122, 16.666], [7.682, 10.16, 23.98], [7.724, 8.409, 22.022], [5.198, 1.407, 22.212], [0.051, 10.16, 16.535], [2.432, 10.157, 23.977], [1.272, 6.682, 20.23], [3.588, 6.919, 19.174], [2.476, 1.412, 22.022], [5.992, 8.452, 17.962], [2.475, 8.411, 22.017], [3.993, 9.762, 19.816], [4.874, 10.156, 24.027], [4.872, 6.654, 24.029], [-0.016, 6.1, 17.97], [0.724, 1.311, 19.641], [1.063, 10.162, 22.504], [6.614, 9.572, 14.966], [7.726, 4.908, 22.025], [10.123, 6.658, 24.03], [6.231, 6.473, 20.204], [7.68, 6.662, 23.98], [5.187, 8.206, 14.879], [6.316, 3.156, 22.505], [5.422, 10.188, 18.607], [1.066, 3.162, 22.506], [1.969, 4.56, 18.35], [1.357, 6.239, 15.781], [7.727, 1.412, 22.024], [6.686, -0.01, 20.2], [7.684, 3.16, 23.981], [1.974, 6.534, 17.783], [3.725, 8.405, 23.603], [8.975, 8.409, 23.608], [7.528, 4.912, 19.914], [6.312, 6.656, 22.505], [8.978, 4.908, 23.609], [2.431, 6.661, 23.973], [3.73, 1.406, 23.605], [3.839, 6.78, 16.705], [4.9, 4.594, 14.543], [6.314, 10.157, 22.504], [-0.053, 8.411, 22.218], [7.399, 9.272, 13.306], [6.539, 3.151, 20.423], [5.882, 3.153, 15.912], [0.976, 3.113, 20.375], [8.979, 1.411, 23.609], [2.526, 8.511, 20.007], [-0.052, 1.415, 22.218], [2.476, 4.906, 22.02], [1.061, 6.66, 22.501], [7.821, 7.884, 15.564], [9.098, 6.164, 19.974], [-0.054, 4.91, 22.216], [9.236, 3.245, 12.763], [6.244, 5.738, 15.664], [3.658, 6.2, 14.038], [7.779, 6.315, 16.044], [6.596, 1.628, 18.17], [1.709, 1.31, 17.951], [6.019, 4.599, 18.266], [9.194, 8.522, 18.216], [9.225, 6.918, 18.547], [3.684, 1.296, 13.974], [4.147, 10.347, 17.044], [7.774, 10.333, 16.524], [2.602, 1.374, 15.349], [0.482, 3.619, 16.252], [3.686, 7.498, 15.126], [0.836, 4.51, 13.742], [3.378, 4.182, 15.782], [1.868, 8.595, 17.997], [6.626, 2.709, 11.973], [0.31, 5.004, 15.331], [5.703, 3.018, 17.566], [9.194, 10.011, 17.48], [7.842, 6.286, 17.771], [9.398, 0.767, 18.865], [7.828, 8.534, 12.092]]}, "run_times": ["melt and quench of 2 cells with the learned potential PET-MAD, 64 runs (169 atoms): 3,076 to 5,686 s each on 4 vCPUs (AMD EPYC, Intel Xeon).", "r²SCAN relaxation, 127 runs (169 atoms): 107 to 1,197 s each on 16 vCPUs (AMD EPYC, Intel Xeon).", "HSE06 single point, 4 runs (169 atoms): 589 to 665 s each on 16 vCPUs (AMD EPYC)."]}